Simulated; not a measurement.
{"formula": "Mg8IrAu2", "space_group": "C2/m", "property": "Mössbauer parameters", "of": {"nucleus": "193Ir"}, "method": {"name": "r²SCAN", "program": "dft", "known_error": "These runs use's own PAW data, which differ from the ground state's."}, "notes": ["Spin–orbit coupling is left out, which can move the gradients at and beside Ir and Au. In our tests it moved some heavy elements' by next to nothing, and Bi's in Bi₂Se₃ by over half."], "structure": {"cell": {"a": 15.081, "b": 4.553, "c": 6.569, "beta": 112.65}, "sites": [["Mg", "4i", 0.1056, 0, 0.4304], ["Mg", "4i", 0.1622, 0, 0.9285], ["Mg", "4i", 0.3188, 0, 0.7502], ["Mg", "4i", 0.4778, 0, 0.2127], ["Ir", "2a", 0, 0, 0], ["Au", "4i", 0.3175, 0, 0.3243]], "relaxed_in": "r²SCAN", "starting_structure": "a calculated one from the Alexandria database"}, "values": {"sites": {"Ir": {"isomer_shift_mm_per_s": 0.76, "quadrupole_splitting_mm_per_s": -1.16, "Vzz_1e21_V_per_m2": -7.41, "asymmetry": 0.33, "Vzz_axis": "at 38° to its shortest bond (to Mg)"}}}, "ground_state": {"method": "r²SCAN", "program": "dft", "energy_above_hull_meV_per_atom": 28, "magnetic_order": "none"}, "notes_on_the_results": {"notes": ["The parameters are for atoms at rest. Velocities are for the γ ray of 73 keV. The splitting has the sign of eQVzz, for the ground level's tabulated quadrupole moment Q of +751 mb (Stone, IAEA, INDC(NDS)-0833, 2021).", "By Löwdin's projections in the DFT code, Ir's d orbitals hold 8.84 electrons, and dxy + dx²−y² − (dxz + dyz)/2 − dz² is −0.02, with z along the axis of Vzz. These counts move charge from anions to cations, so they compare only between sites with like neighbours, and to about 0.03 electron. A positive imbalance makes Vzz more positive, but uneven p orbitals, which aren't counted, often outweigh it.", "The isomer shift is against Ir metal, from the density at the nucleus by a straight line that is fitted to the measured shifts of 7 sites. So few sites make the known error itself unsure, and five of them are complex ions, which we calculated in salts of our own choice."]}, "run_times": {"this_property": ["r²SCAN single point with electric field gradients (11 atoms, 960 k-points): 93 s on 4 vCPUs (Intel Xeon).", "r²SCAN single point with electric field gradients on a coarser k-mesh as a check (11 atoms, 480 k-points): 32 s on 4 vCPUs (Intel Xeon).", "r²SCAN single point (11 atoms, 480 k-points): 16 s on 16 vCPUs (AMD EPYC).", "Together these used 13 vCPU-minutes."]}}